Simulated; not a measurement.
{"material": "amorphous SiO₂/largely crystalline HfO₂ with an oxide layer of 50% Al and 50% Sc", "family": "dipole layers between amorphous silica and largely crystalline hafnia", "design": {"dopant": "Sc", "codopant": "Al", "share": 50}, "added_cations_1e14_per_cm2": {"Al": 3.63, "Sc": 3.63}, "method": "Learned potentials made this structure. NEP89 quenched the two films, and PET-MAD relaxed them, and then, with every mass set to 25 u, melted the middle of the stack at 5000 K, held it at 3200 K for 4.5 ps, cooled it to 1400 K in 9 ps and then to 100 K, and relaxed it. r²SCAN at 500 eV (PAW, Γ point, dipole correction) then relaxed it for up to 12 steps, towards 0.12 eV/Å. Atoms tagged 0 stayed where the potentials put them, and those tagged 2 moved as one body. The undoped stacks' and crystalline oxides' values were calculated beforehand in the DFT code, with the same PAW files. A threshold shift is the vacuum step of a blank, which is the same stack with a layer of HfO₂, less this stack's.", "check_against_measurements": "This method missed its check: for six elements, differences between mean shifts were 0.32 V off, where 0.25 was allowed and predicting no change gives 0.44. That supports a large change's direction, and not its size. The other quantities are unchecked. Measured with Al alone, in other stacks: +40 mV for each 10¹⁴/cm² (Suarez-Segovia et al., IEEE Electron Device Letters), and +0.12 V for 0.56 nm of its oxide (Zheng et al., IEEE Transactions on Electron Devices, 2022). Measured with Sc alone, in other stacks: −0.05 V for a whole film of its oxide, with fixed charge taken out (Adachi et al., ECS Transactions 11(4), 157, 2007).", "limits": "There is no silicon channel, gate metal or fixed charge, and the layer was put at the interface by hand. The potentials have no explicit long-range electrostatics. PET-MAD's energies favour large dipoles more than r²SCAN's do, so it probably exaggerates differences between layers. The slab's free faces can set its gap. The melt's height is fixed by an assumed volume for each oxide, which the added thickness mostly repeats.", "note": "This is one small glass. Its step scatters from glass to glass by 0.6 to 1.2 V, depending on the layer, so only the mean of many is a prediction. A state's shares are as the DFT code divides it among the atoms, and another division would give other shares.", "zero_of_the_shifts": "The blank only adds HfO₂ to HfO₂, which should shift nothing, yet its vacuum step lies 0.26 ± 0.05 V from that of the stack with no layer, for an unknown cause. So the zero of these shifts is unsure by about that much, and those from the blank were mostly more negative than the measured ones. This layer's mean shift is negative from the blank and positive from the stack with no layer, so the calculation doesn't show which way it moves a threshold.", "threshold_shift_of_all_cells_V": {"mean": -0.108, "standard_error": 0.071, "cells": 127, "mean_from_the_stack_with_no_layer": 0.156}, "r2SCAN": {"vacuum_step_hafnia_less_silica_eV": -1.356, "slab_gap_eV": 4.226, "highest_filled_state_shares": {"O": 0.94, "Si": 0.0, "Hf": 0.04, "Al": 0.0, "Sc": 0.02}, "lowest_empty_state_shares": {"O": 0.38, "Si": 0.0, "Hf": 0.6, "Al": 0.0, "Sc": 0.01}, "threshold_shift_V": -0.567, "largest_force_left_eV_per_angstrom": 0.092, "dopants": {"Al": {"effective_coordination_number": 3.92, "oxygen_bond_angstrom": 1.76, "share_of_its_oxygens_on_Si": 0.64, "share_of_its_oxygens_on_Hf": 0.29}, "Sc": {"effective_coordination_number": 4.87, "oxygen_bond_angstrom": 2.051, "share_of_its_oxygens_on_Si": 0.33, "share_of_its_oxygens_on_Hf": 0.72}}, "Si_O_Si_bridges": 40, "oxygens_on_one_Si": 16, "O_O_bonds": 0}, "structure_from_the_learned_potentials": {"cell_angstrom": [10.5, 10.5, 28.0], "elements": "O O O O O Si O Si O O O O Si O Si O Si O Si O O O O Si O Si Si Si O Si O O O Si O Si Si O Si Si O O Si O O Si O Si O O O O O O O Si Si O O O O Si O O O O O O Si O O Si O O O O Hf O Hf Hf Hf Hf O O O O O O O Hf O O O O O O Hf O Hf Hf O O O O O O Hf O O O O Hf O Hf O O O Hf O Hf O O O O Hf O O O O O Hf Hf Hf O O Hf Hf O O Hf O Hf Hf Hf O Al O Sc O Al O Sc O O Al Sc O O Sc O O Al O O", "tags": "11101000101010011001111111101001000111111101001000110011101000000100001011211122222121222121112122121111212211212121222222112212221211111211211211111111111111111111", "positions_angstrom": [[3.711, 2.122, 9.642], [2.43, 7.721, 9.715], [8.306, 7.403, 11.624], [7.817, 4.798, 7.769], [0.189, 4.062, 12.127], [1.522, 1.25, 6.018], [5.402, 3.393, 7.512], [4.64, 0.647, 6.15], [6.362, 9.941, 12.498], [2.52, 8.545, 5.198], [4.281, 4.574, 9.588], [1.077, 5.396, 6.499], [4.275, 0.685, 9.17], [9.558, 6.74, 7.73], [8.636, 4.002, 6.613], [9.706, 0.848, 9.173], [4.891, 6.489, 12.75], [3.071, 0.876, 5.904], [10.462, 2.067, 8.372], [5.154, 7.784, 13.66], [7.801, 10.12, 10.27], [7.316, 6.587, 9.318], [5.928, 8.308, 10.559], [0.658, 5.397, 12.957], [9.837, 0.091, 11.898], [2.283, 7.64, 11.337], [6.374, 9.81, 10.94], [1.106, 8.886, 5.916], [4.904, 5.25, 13.817], [4.436, 5.568, 5.517], [0.708, 10.421, 5.456], [0.562, 2.942, 9.648], [4.964, 9.688, 5.516], [10.241, 6.297, 6.311], [1.336, 2.779, 5.413], [10.296, 6.481, 15.594], [6.956, 7.073, 10.809], [10.143, 8.778, 10.1], [3.946, 3.369, 10.622], [9.395, 10.192, 10.295], [6.049, 6.051, 11.708], [9.624, 5.642, 9.941], [2.011, 4.146, 6.045], [2.035, 9.084, 11.959], [1.316, 8.785, 7.542], [4.153, 4.334, 7.997], [2.532, 3.76, 11.334], [5.995, 3.208, 5.988], [0.04, 7.7, 5.533], [4.352, 5.691, 7.138], [0.85, 6.707, 11.785], [1.113, 7.443, 15.58], [7.597, 3.036, 5.882], [9.241, 5.176, 5.644], [3.003, 10.197, 9.119], [1.05, 3.011, 11.191], [4.942, 8.278, 15.19], [9.753, 3.099, 7.354], [6.583, 3.281, 17.008], [5.626, 4.54, 5.123], [3.855, 8.33, 7.437], [4.02, 8.399, 5.808], [4.667, 7.1, 5.072], [5.421, 1.825, 5.384], [1.115, 1.322, 7.564], [5.308, 0.329, 10.318], [2.792, 3.655, 7.398], [5.012, 0.698, 7.734], [2.661, 8.774, 8.46], [3.067, 4.83, 5.003], [4.855, 3.172, 11.959], [8.626, 5.834, 8.699], [2.3, 0.485, 19.303], [5.868, 1.153, 14.444], [2.172, 2.113, 22.995], [2.062, 0.795, 16.586], [4.052, 10.0, 18.738], [2.883, 8.516, 17.723], [7.422, 8.51, 22.568], [2.17, 5.924, 21.473], [0.421, 8.511, 22.571], [0.422, 3.26, 22.57], [7.422, 7.037, 21.18], [8.721, 3.428, 18.374], [0.421, 9.762, 20.986], [9.492, 2.058, 14.527], [0.422, 1.789, 21.181], [5.672, 7.365, 22.994], [0.422, 4.512, 20.988], [5.678, 4.807, 15.862], [9.169, 9.804, 22.942], [9.368, 0.766, 19.31], [2.546, 5.762, 19.219], [10.427, 2.46, 16.909], [9.17, 2.113, 22.994], [8.415, 10.164, 14.295], [3.922, 8.51, 22.572], [7.42, 1.788, 21.18], [6.307, 2.821, 13.416], [5.67, 5.924, 21.472], [0.995, 10.321, 14.249], [4.668, 3.23, 15.088], [5.258, 3.075, 19.276], [5.711, 5.848, 19.419], [2.171, 7.364, 22.997], [6.968, 5.775, 17.336], [5.67, 0.675, 21.47], [9.171, 7.363, 22.996], [5.76, 0.438, 19.44], [0.033, 9.901, 16.992], [3.919, 4.51, 20.989], [0.687, 1.004, 18.211], [7.421, 9.761, 20.985], [3.984, 6.849, 18.101], [3.919, 9.76, 20.987], [1.569, 3.124, 18.747], [2.169, 9.805, 22.945], [2.17, 0.675, 21.471], [0.421, 7.038, 21.182], [9.171, 0.675, 21.469], [5.671, 2.114, 22.995], [5.67, 4.556, 22.947], [5.341, 8.223, 18.698], [8.985, 5.955, 19.295], [7.421, 3.26, 22.571], [3.921, 1.788, 21.182], [7.964, 8.864, 18.073], [3.921, 7.037, 21.184], [7.419, 4.511, 20.987], [2.168, 4.555, 22.948], [8.426, 2.669, 16.255], [9.171, 5.924, 21.472], [7.575, 0.167, 18.723], [10.079, 5.835, 14.083], [4.724, 6.949, 16.125], [10.43, 4.42, 18.501], [3.455, 3.872, 19.041], [9.17, 4.553, 22.944], [4.583, 0.593, 17.257], [1.77, 9.254, 15.951], [5.672, 9.806, 22.944], [6.813, 4.115, 18.825], [7.309, 7.111, 18.747], [3.921, 3.26, 22.572], [7.318, 3.911, 14.769], [6.678, 10.12, 14.133], [1.332, 1.585, 11.876], [8.715, 9.291, 16.119], [3.712, 9.362, 15.193], [8.93, 0.974, 13.221], [9.021, 7.394, 15.924], [3.339, 3.792, 13.545], [7.94, 0.838, 16.872], [7.728, 1.976, 12.478], [9.818, 7.182, 10.787], [4.07, 1.254, 15.544], [3.494, 6.757, 11.949], [2.016, 5.163, 13.742], [0.892, 1.696, 15.148], [10.487, 5.315, 16.76], [2.564, 2.179, 14.327], [1.103, 10.446, 12.468], [6.342, 9.051, 15.504], [4.181, 4.819, 17.399]]}, "structure_after_r2SCAN": {"cell_angstrom": [10.5, 10.5, 28.0], "elements": "O O O O O Si O Si O O O O Si O Si O Si O Si O O O O Si O Si Si Si O Si O O O Si O Si Si O Si Si O O Si O O Si O Si O O O O O O O Si Si O O O O Si O O O O O O Si O O Si O O O O Hf O Hf Hf Hf Hf O O O O O O O Hf O O O O O O Hf O Hf Hf O O O O O O Hf O O O O Hf O Hf O O O Hf O Hf O O O O Hf O O O O O Hf Hf Hf O O Hf Hf O O Hf O Hf Hf Hf O Al O Sc O Al O Sc O O Al Sc O O Sc O O Al O O", "tags": "11101000101010011001111111101001000111111101001000110011101000000100001011211122222121222121112122121111212211212121222222112212221211111211211211111111111111111111", "positions_angstrom": [[3.618, 2.154, 9.621], [2.377, 7.735, 9.695], [8.184, 7.499, 11.539], [7.817, 4.798, 7.769], [0.07, 4.21, 12.081], [1.522, 1.25, 6.018], [5.402, 3.393, 7.512], [4.64, 0.647, 6.15], [6.567, 9.938, 12.331], [2.52, 8.545, 5.198], [4.219, 4.62, 9.573], [1.077, 5.396, 6.499], [4.242, 0.731, 9.156], [9.558, 6.74, 7.73], [8.636, 4.002, 6.613], [9.698, 0.861, 9.127], [4.785, 6.67, 12.643], [3.071, 0.876, 5.904], [10.462, 2.067, 8.372], [5.0, 8.037, 13.446], [7.738, 10.132, 9.988], [7.296, 6.623, 9.244], [5.841, 8.402, 10.379], [0.529, 5.526, 12.94], [9.702, 0.113, 11.782], [2.161, 7.719, 11.304], [6.368, 9.874, 10.786], [1.106, 8.886, 5.916], [4.83, 5.481, 13.748], [4.436, 5.568, 5.517], [0.708, 10.421, 5.456], [0.502, 3.005, 9.62], [4.964, 9.688, 5.516], [10.241, 6.297, 6.311], [1.336, 2.779, 5.413], [10.196, 6.784, 15.471], [6.857, 7.165, 10.689], [10.084, 8.786, 10.025], [3.834, 3.421, 10.581], [9.32, 10.191, 10.19], [5.912, 6.188, 11.591], [9.572, 5.67, 9.974], [2.011, 4.146, 6.045], [1.934, 9.184, 11.888], [1.316, 8.785, 7.542], [4.153, 4.334, 7.997], [2.424, 3.822, 11.293], [5.995, 3.208, 5.988], [0.04, 7.7, 5.533], [4.352, 5.691, 7.138], [0.744, 6.815, 11.766], [1.009, 7.736, 15.376], [7.597, 3.036, 5.882], [9.241, 5.176, 5.644], [3.006, 10.2, 9.118], [0.918, 3.132, 11.175], [4.821, 8.539, 14.983], [9.753, 3.099, 7.354], [6.605, 3.576, 16.87], [5.626, 4.54, 5.123], [3.855, 8.33, 7.437], [4.02, 8.399, 5.808], [4.667, 7.1, 5.072], [5.421, 1.825, 5.384], [1.115, 1.322, 7.564], [5.277, 0.455, 10.328], [2.792, 3.655, 7.398], [5.012, 0.698, 7.734], [2.661, 8.774, 8.46], [3.067, 4.83, 5.003], [4.764, 3.32, 11.896], [8.626, 5.834, 8.699], [2.276, 0.918, 19.074], [5.772, 1.281, 14.15], [2.1, 2.573, 22.757], [2.01, 1.075, 16.37], [3.992, 10.345, 18.526], [2.803, 8.831, 17.568], [7.349, 8.971, 22.33], [2.098, 6.384, 21.234], [0.349, 8.972, 22.332], [0.349, 3.72, 22.332], [7.349, 7.498, 20.942], [8.772, 3.824, 18.195], [0.348, 10.222, 20.747], [9.44, 2.317, 14.288], [0.35, 2.249, 20.942], [5.6, 7.826, 22.756], [0.35, 4.972, 20.749], [5.621, 5.017, 15.702], [9.097, 10.265, 22.703], [9.273, 1.179, 19.082], [2.454, 6.107, 18.99], [10.413, 2.69, 16.613], [9.098, 2.573, 22.756], [8.381, 10.431, 14.191], [3.85, 8.971, 22.333], [7.348, 2.248, 20.942], [6.278, 2.976, 13.242], [5.598, 6.384, 21.234], [0.857, 10.499, 14.143], [4.644, 3.399, 14.965], [5.257, 3.499, 19.129], [5.665, 6.255, 19.173], [2.098, 7.824, 22.758], [6.892, 6.092, 17.079], [5.598, 1.135, 21.231], [9.099, 7.824, 22.757], [5.663, 0.849, 19.223], [0.009, 10.17, 16.906], [3.847, 4.97, 20.751], [0.628, 1.368, 17.999], [7.348, 10.222, 20.746], [3.936, 7.171, 17.9], [3.847, 10.221, 20.748], [1.491, 3.496, 18.548], [2.096, 10.266, 22.706], [2.098, 1.136, 21.232], [0.349, 7.499, 20.943], [9.099, 1.136, 21.231], [5.599, 2.575, 22.756], [5.598, 5.016, 22.708], [5.286, 8.593, 18.449], [8.913, 6.382, 19.072], [7.349, 3.72, 22.332], [3.849, 2.248, 20.943], [7.894, 9.283, 17.898], [3.848, 7.497, 20.946], [7.346, 4.971, 20.749], [2.096, 5.015, 22.709], [8.447, 2.998, 16.053], [9.099, 6.385, 21.233], [7.474, 0.59, 18.496], [9.93, 6.059, 14.0], [4.579, 7.235, 15.932], [10.422, 4.881, 18.424], [3.406, 4.198, 18.855], [9.098, 5.014, 22.705], [4.597, 0.849, 17.02], [1.701, 9.516, 15.84], [5.599, 10.266, 22.705], [6.821, 4.505, 18.636], [7.245, 7.494, 18.431], [3.849, 3.72, 22.333], [7.263, 4.111, 14.574], [6.666, 10.282, 13.96], [1.082, 1.711, 11.895], [8.744, 9.642, 16.009], [3.607, 9.634, 14.988], [8.877, 1.174, 13.04], [8.936, 7.701, 15.858], [3.302, 4.003, 13.467], [7.915, 1.178, 16.634], [7.671, 2.142, 12.258], [9.715, 7.24, 10.765], [4.016, 1.421, 15.299], [3.337, 6.801, 11.924], [1.851, 5.24, 13.759], [0.851, 1.945, 14.888], [10.448, 5.644, 16.627], [2.571, 2.317, 14.068], [0.958, 10.523, 12.381], [6.234, 9.258, 15.309], [4.13, 5.105, 17.219]]}, "run_times": ["melt and quench of 2 cells with the learned potential PET-MAD, 64 runs (164 atoms): 2,060 to 5,225 s each on 4 vCPUs (AMD EPYC, Intel Xeon).", "r²SCAN relaxation, 128 runs (164 atoms): 98 to 963 s each on 16 vCPUs (AMD EPYC, Intel Xeon).", "HSE06 single point, 4 runs (164 atoms): 377 to 1,376 s each on 16 vCPUs (AMD EPYC, Intel Xeon)."]}